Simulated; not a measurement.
{"formula": "NaNO3", "space_group": "R-3c", "property": "lattice thermal conductivity", "of": {"temperature_K": 300}, "method": {"name": "the phonons' Boltzmann equation with three-phonon, four-phonon and isotope scattering, and wave-like tunnelling between branches, on forces from r²SCAN", "program": "The DFT code, phono3py 4.13 and FourPhonon 1.3, with our own scripts for the force constants", "known_error": "In our tests near 300 K, some in PBEsol, crystals that were too anharmonic for this method or had imaginary modes came out at 0.3 to 4 times the measured value."}, "notes": ["Wavevectors q are in the reciprocal axes of the conventional cell.", "The remaining notes are on the crystal's structure and ground state.", "The gap in r²SCAN is typically 20 to 30% too narrow, by our tests."], "caution": "Some of these results are doubtful; see the notes after them.", "structure": {"cell": {"a": 5.075, "c": 16.39}, "sites": [["Na", "6b", 0, 0, 0], ["N", "6a", 0, 0, 0.25], ["O", "18e", 0.2466, 0, 0.25]], "relaxed_in": "r²SCAN", "starting_structure": "a measured one from the Crystallography Open Database"}, "values": {"conductivity_W_per_m_K": null}, "ground_state": {"method": "r²SCAN", "program": "dft", "energy_above_hull_meV_per_atom": 0, "magnetic_order": "none"}, "notes_on_the_results": {"notes": ["The conductivity isn't settled, since the calculation gives its phonons a mean width of 19.1% of their frequencies, counting none as over 100%, which is too wide for the method, whose limit is 8%. That width may be the method's error, since the crystal has stiff bonds, with phonons up to 1484 cm⁻¹, and where such bonds swing, as in a molecular ion, this method can overstate four-phonon scattering. Without four-phonon scattering, whose calculated rates are unsure once they are so high, the mean width would be 3.6%. The fitted force constants give no imaginary phonon.", "The solution itself came to 1.07 W/(m K), as a mean over directions. That and the figures below may be far off, and count as no values. In our tests, crystals that were too anharmonic mostly came out at 0.4 to 0.9 times their measured conductivities, but CuI at 4 times. The force constants were fitted to the forces in 96 randomly displaced supercells, with Born charges found by perturbation theory with r²SCAN.", "By direction, the solution came to 1.11 W/(m K) in the plane of a and b, and 0.97 along c.", "The heat capacity is 2.24 MJ/(m³ K). In displacements as large as classical thermal motion's, the cubic forces are 14% of the harmonic ones. The strongest bonds set that figure, which says little of a loosely held atom. Over all the modes, most of which carry little heat, the phonons' widths are on average 19.1% of their frequencies, and would be 3.6% without four-phonon scattering. Four-phonon collisions make 60% of the scattering of those that carry the heat.", "Half of the heat is carried by phonons below 58 cm⁻¹, and nine tenths below 179, in a spectrum that reaches 1484 and whose widest gap runs from 279 to 728. Half is carried by free paths of over 2.2 nm, in modes that hold 1.5% of the heat capacity. Half is carried by phonons that are faster than 2.5 km/s, and half by those that live longer than 0.89 ps. These medians follow whichever modes still carry the heat, so more scattering can raise them.", "By frequency, in steps of 25 cm⁻¹ from zero, the shares of the heat are 12, 32, 19, 8, 9, 6, 4, 3 and 4%, with 4% above 225. By branch, counted from the lowest at each wavevector, the first 6 carry 20, 27, 19, 3, 3 and 4%, and the other 24 together 23%.", "These are the 8 modes with the largest shares of the heat on this mesh of 1,089 wavevectors, each with its number of equivalent wavevectors, its frequency, speed and lifetime, and their joint share: branch 3 at q = (1/11, 0, 0), ×6, 37 cm⁻¹, 5.3 km/s, 2.9 ps, 5.3%; branch 2 at q = (1/11, 0, 0), ×6, 21 cm⁻¹, 3.4 km/s, 6.1 ps, 4.5%; branch 3 at q = (0, 0, 1/3), ×2, 28 cm⁻¹, 4.0 km/s, 9.3 ps, 3.5%; branch 2 at q = (1/11, 0, 1/3), ×6, 23 cm⁻¹, 2.5 km/s, 7.0 ps, 2.5%; branch 1 at q = (0, 1/11, 1/3), ×6, 25 cm⁻¹, 3.0 km/s, 4.8 ps, 2.5%; branch 2 at q = (0, 1/11, 1/3), ×6, 35 cm⁻¹, 3.5 km/s, 2.6 ps, 1.9%; branch 2 at q = (1/11, 1/11, 1/3), ×12, 39 cm⁻¹, 3.5 km/s, 1.6 ps, 1.8%; branch 2 at q = (1/11, 1/11, 2/3), ×12, 48 cm⁻¹, 3.4 km/s, 1.7 ps, 1.7%. The modes nearest Γ also stand for the longer waves that the mesh misses, so their shares, and those of the lowest frequencies, depend on the mesh. The four-phonon rates are sampled at random, so the lifetime and share of a mode that is scattered mostly that way can be far off.", "It would be 141% higher without four-phonon scattering, the same with one isotope of each element, and the same by relaxation times, which treat every collision as resisting the flow. The rise without four-phonon scattering is more than those collisions' share suggests, partly since it rests on modes with little other scattering, which are sampled coarsely. Tunnelling between modes gives 51% of it, or 0.55 W/(m K), which is left out of the shares of the heat above. Our own correction for the longest sound waves, which phono3py's mesh samples poorly, gives 6% of the conductivity. In grains of 100 nm, whose walls scatter every phonon, it is 1.03 W/(m K), or 96% as much. Of the heat in those grains, tunnelling aside, half is carried below 62 cm⁻¹ and nine tenths below 183, and the lowest three branches carry 65%. With the bulk crystal's tunnelling, the conductivity within such a grain is 1.09 W/(m K) along a, 1.09 along b and 0.92 along c. Tunnelling isn't calculated again for the mean values without four-phonon scattering, with one isotope of each element and in grains, but is held at 0.55 W/(m K).", "By the fitted force constants, the lowest optical mode at Γ is 66 cm⁻¹, with 76% of its kinetic energy on O and 22% on Na; and the lowest mode of the waves that double the cell, at q = (1/2, 0, 1/2), is 59 cm⁻¹, with 84% of its kinetic energy on O and 12% on N.", "At 300 K its phonons are strongly damped. Heat then also shifts their frequencies, which is left out, and can change the value by a third or more. The widths and the four-phonon share may be too high, and the conductivity too low, since the crystal has stiff bonds, with phonons up to 1484 cm⁻¹, and where such bonds swing, as in a molecular ion, this method can overstate four-phonon scattering.", "A separate calculation of its harmonic spectrum, by frozen waves, found no imaginary mode at its own wavevectors."]}, "run_times": {"this_property": ["Drawing of randomly displaced supercells: 1 s on 4 vCPUs (Intel Xeon).", "r²SCAN single point, 98 runs: from 6 s (30 atoms, 2×2×2 k-mesh) to 23 s (50 atoms, 2×2×2 k-mesh) on 4 vCPUs (AMD EPYC), summing to 20 min.", "r²SCAN single point, 2 runs (50 atoms, 12 k-points): 9 to 10 s each on 16 vCPUs (AMD EPYC).", "r²SCAN DFPT permittivity and Born charges with their ground state (10 atoms, 108 k-points, further k-points of its own for the field's response): 6 s on 16 vCPUs (AMD EPYC).", "phono3py and FourPhonon, phonon Boltzmann transport with three-phonon scattering and randomly sampled four-phonon processes, after a fit of force constants to given forces (10 atoms, 1,089 three-phonon q-points): 3.5 min on 16 vCPUs (AMD EPYC).", "Together these used 2.4 vCPU-hours."]}}